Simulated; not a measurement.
{"formula": "Ca2In3Sn4", "space_group": "C2/m", "property": "electric field gradients and quadrupole couplings", "method": {"name": "r²SCAN", "program": "dft", "known_error": "In our tests on 74 crystals, 83 quadrupole couplings of various elements lay typically 10% from the measured ones, and within 25% four times in five, though small ones can be far off."}, "notes": ["The gradients are for atoms at rest. Vzz is the tensor's principal value of largest size. A coupling is the size of eQVzz/h, for the isotope's tabulated quadrupole moment Q (Stone, IAEA, INDC(NDS)-0833, 2021). A site's number counts its element's sites in the structure's order.", "Spin–orbit coupling is left out, which can move the gradients at and beside In and Sn. In our tests it moved some heavy elements' by next to nothing, and Bi's in Bi₂Se₃ by over half.", "The remaining notes are on the crystal's structure and ground state.", "r²SCAN puts grey tin, the reference for Sn, about 0.1 eV per atom too far below white tin, the metal (against the real difference in Mehl et al., arXiv:2010.07168). So a metal's formation energy can be about 0.1 eV too high for each Sn atom, as our fit to measured intermetallics also finds, with a wide scatter. That changes its energy above the hull only where elemental Sn is a competing phase."], "caution": "Some of these results are doubtful; see the notes after them.", "values": {"sites": {"Ca": {"Vzz_1e21_V_per_m2": 1.0, "asymmetry": 0.41, "isotope": "43Ca", "quadrupole_coupling_size_MHz": 0.982, "highest_NQR_line_MHz": 0.207}, "In1": {"Vzz_1e21_V_per_m2": 6.61, "asymmetry": 0.33, "Vzz_axis": "at 86° to its shortest bond (to Ca)", "isotope": "115In", "quadrupole_coupling_size_MHz": 123, "highest_NQR_line_MHz": 20.4}, "In2": {"Vzz_1e21_V_per_m2": 1.4, "asymmetry": 0.51, "Vzz_axis": "towards a neighbouring In", "isotope": "115In", "quadrupole_coupling_size_MHz": 26.1, "highest_NQR_line_MHz": 4.26}, "Sn1": {"Vzz_1e21_V_per_m2": -14.0, "asymmetry": 0.79}, "Sn2": {"Vzz_1e21_V_per_m2": -8.9, "asymmetry": 0.7}}}, "structure": {"cell": {"a": 11.138, "b": 4.348, "c": 10.446, "beta": 106.03}, "sites": [["Ca", "4i", 0.3471, 0, 0.7756], ["In", "2a", 0, 0, 0], ["In", "4i", 0.3465, 0, 0.4536], ["Sn", "4i", 0.0326, 0, 0.6867], ["Sn", "4i", 0.3249, 0, 0.109]], "relaxed_in": "r²SCAN", "starting_structure": "a calculated one from the Alexandria database"}, "ground_state": {"method": "r²SCAN", "program": "dft", "energy_above_hull_meV_per_atom": 85, "magnetic_order": "none"}, "notes_on_the_results": {"notes": ["At In2, a coarser mesh of k-points changes the gradient by 8%.", "By Löwdin's projections, In1's p orbital along the axis of Vzz holds 0.51 electrons, and the two across it 0.66 each on average; In2's p orbital along the axis of Vzz holds 0.60 electrons, and the two across it 0.60 each on average. These counts move charge from anions to cations, so they compare only between sites with like neighbours, and to about 0.03 electron. In our tests an imbalance of under 0.2 electron followed the gradient poorly.", "At Ca, Sn1 and Sn2, a coarser mesh of k-points may change the gradient by up to a quarter, or by 0.04 × 10²¹ V/m² where it is small."]}, "run_times": {"this_property": ["r²SCAN single point with electric field gradients, 2 runs (9 atoms): 15 s (768 k-points) and 34 s (1,600 k-points) on 16 vCPUs (AMD EPYC).", "r²SCAN single point (9 atoms, 384 k-points): 13 s on 16 vCPUs (AMD EPYC).", "Together these used 17 vCPU-minutes."]}}